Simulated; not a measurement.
{"formula": "Co2As2O7", "space_group": "Cm", "property": "magnetic ordering temperature, exchange couplings and magnons", "method": {"name": "r²SCAN+U (U = 2.3 eV on Co) fit to collinear orders' energies, with a classical Monte Carlo", "program": "The DFT code and UppASD 6.0.2", "known_error": "On oxides and fluorides with a U it was mostly too low, and came within a quarter of the measured ordering temperature for 7 of 9 in our first test but only 1 of 11 in a second, where it gave 0.1 to 2 times the measured one, and it was far too high for a ferromagnetic iodide."}, "notes": ["The couplings are from the energies of collinear orders, with the relaxed crystal held. 23 runs were made, in cells of up to 22 atoms. The k-meshes have 36 to 96 points.", "The magnons are from linear spin-wave theory without anisotropy.", "The Curie–Weiss temperature is much rougher than an ordering temperature, and can have the wrong sign where couplings compete.", "A coupling's neighbours are the number of such pairs that an atom of its first site has, on average.", "With the same couplings, quantum spins S would have mean-field and Curie–Weiss temperatures (S + 1)/S times as large as these classical ones.", "With a U the couplings and magnons may still be too strong. Classical spins order too low, which can hide that in the temperature.", "The remaining notes are on the crystal's structure and ground state.", "In our tests on oxides, the gap in r²SCAN with a U missed measured ones by 0.5 eV on average, and was about as often too wide as too narrow.", "r²SCAN+U can choose the wrong magnetic order, or give one to a crystal that really has none."], "caution": "The crystal's structure or ground state is in some doubt; see the notes after the results.", "structure": {"cell": {"a": 6.539, "b": 8.54, "c": 4.79, "beta": 102.24}, "sites": [["Co", "4b", 0, 0.1922, 0], ["As", "2a", 0.252, 0, 0.6052], ["As", "2a", 0.7212, 0, 0.4146], ["O", "2a", 0.1162, 0, 0.2645], ["O", "2a", 0.5135, 0, 0.5775], ["O", "2a", 0.9117, 0, 0.715], ["O", "4b", 0.2248, 0.3377, 0.2201], ["O", "4b", 0.2534, 0.168, 0.7908]], "relaxed_in": "r²SCAN+U (U = 2.3 eV on Co)", "starting_structure": "a calculated one from the Materials Project"}, "values": {"neel_temperature_K": 23, "mean_field_temperature_K": 35, "curie_weiss_temperature_K": -35, "model_keeps_the_order": true, "magnon_bandwidth_meV": 6.1, "fastest_magnon_speed_km_per_s": 2.6, "slowest_magnon_speed_km_per_s": 1.7, "mean_spins_with_what_they_induce_μB": {"Co": 3.0}, "chief_couplings": [{"pair": "Co–Co", "distance_Å": 3.28, "neighbours": 1, "spins": "opposed", "J_meV": -1.13}, {"pair": "Co–Co", "distance_Å": 3.42, "neighbours": 2, "spins": "opposed", "J_meV": -2.88}, {"pair": "Co–Co", "distance_Å": 4.79, "neighbours": 2, "spins": "opposed", "J_meV": -0.12}, {"pair": "Co–Co", "distance_Å": 5.26, "neighbours": 1, "spins": "opposed", "J_meV": -0.54}, {"pair": "Co–Co", "distance_Å": 5.29, "neighbours": 2, "spins": "parallel", "J_meV": 0.07}, {"pair": "Co–Co", "distance_Å": 5.38, "neighbours": 2, "spins": "parallel", "J_meV": -0.04}, {"pair": "Co–Co", "distance_Å": 5.38, "neighbours": 2, "spins": "parallel", "J_meV": 0.01}, {"pair": "Co–Co", "distance_Å": 5.81, "neighbours": 2, "spins": "parallel", "J_meV": 0.01}, {"pair": "Co–Co", "distance_Å": 6.54, "neighbours": 2, "spins": "parallel", "J_meV": -0.01}, {"pair": "Co–Co", "distance_Å": 6.72, "neighbours": 2, "spins": "opposed", "J_meV": -0.36}, {"pair": "Co–Co", "distance_Å": 6.72, "neighbours": 2, "spins": "opposed", "J_meV": -0.3}, {"pair": "Co–Co", "distance_Å": 7.11, "neighbours": 2, "spins": "parallel", "J_meV": -0.04}, {"pair": "Co–Co", "distance_Å": 7.24, "neighbours": 2, "spins": "opposed", "J_meV": 0.01}]}, "ground_state": {"method": "r²SCAN+U", "program": "dft", "energy_above_hull_meV_per_atom": 19, "magnetic_order": "antiferromagnetic"}, "notes_on_the_results": {"notes": ["They are fitted to E = −Σ J e·e over pairs of unit vectors, so a positive J favours parallel spins. There are 13 couplings, out to 7.2 Å, which take in those of longer bonds. The fit has no separate term for one bond within that reach, at 6.42 Å, so its coupling is either missing or taken in by others. The fit misses the energies by 0.01 meV per spin, where those energies span 9.0 meV per spin.", "All of one atom's couplings add up to: Co +8.98 meV. In such a sum each counts as positive where it favours this order. In the model, parallel spins lie 9.0 meV per spin above this order, with the structure held.", "In the model this order is stable against every small turn, so no spiral, canting or other order lies lower.", "The remaining notes are on the crystal's structure and ground state.", "The crystal's relaxation began in space group P1 with 11 atoms in the primitive cell, and ended within 0.03 Å of the higher symmetry of space group Cm.", "Another structure of this formula, a measured one (COD 2104872) in space group P-1, lies 6 meV per atom below the crystal."]}, "run_times": {"this_property": ["r²SCAN+U single point, 21 runs (22 atoms, spin-polarised): from 9 s (36 k-points) to 26 s (48 k-points) on 16 vCPUs (AMD EPYC), summing to 6.7 min.", "r²SCAN+U single point, 2 runs (11 atoms, 96 k-points, spin-polarised): 29 to 39 s each on 4 vCPUs (AMD EPYC).", "UppASD, classical Heisenberg Monte Carlo temperature scan with the model's ground state and spin waves (4 spins and 48 couplings per cell, supercells of some thousands of spins): 19 s on 16 vCPUs (AMD EPYC).", "Together these used 1.9 vCPU-hours."]}}